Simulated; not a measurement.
{"formula": "CdIn4As4Se", "space_group": "R3m", "property": "point defect", "of": {"defect": "As vacancy", "site": ["As", "3a", 0, 0, 0.049]}, "method": {"name": "HSE06 supercell at one k-point, with the atoms held where r²SCAN+rVV10 left them after a search in PBEsol, and corrected for its size", "program": "VASP 6.6.1, with our DFT code for the band gap and the permittivities, our DFT code for the step to the valence-band top, and pydefect 0.10.1 for the correction", "known_error": "Seven anion vacancies' levels were 0.5 eV from measured ones on average. Any check of this hybrid's levels against measurement, here or in the notes, used r²SCAN's step from the supercell's highest filled level to the valence-band top. None was repeated with the hybrid's own step, which is used here. That step is calculated in our DFT code, and is taken to be the same in VASP."}, "notes": ["A shallow level's depth isn't the hybrid's own, since the model takes its mass and permittivity from the study in r²SCAN."], "caution": "Some of these results are doubtful; see the notes after them.", "values": {"host_band_gap_eV": 0.43, "stable_charges": [3, 1, 0], "further_charges_may_be_stable": true, "transition_levels": [{"charges": "+3/+1", "above_valence_band_eV": 0.21, "below_conduction_band_eV": 0.23}, {"charges": "+1/0", "above_valence_band_eV": 0.43, "below_conduction_band_eV": 0.0, "kind": "shallow donor"}]}, "structure": {"cell": {"a": 4.299, "c": 52.852}, "sites": [["Cd", "3a", 0, 0, 0], ["In", "3a", 0, 0, 0.1983], ["In", "3a", 0, 0, 0.3986], ["In", "3a", 0, 0, 0.5978], ["In", "3a", 0, 0, 0.7984], ["As", "3a", 0, 0, 0.049], ["As", "3a", 0, 0, 0.2484], ["As", "3a", 0, 0, 0.4488], ["As", "3a", 0, 0, 0.8486], ["Se", "3a", 0, 0, 0.6474]], "relaxed_in": "r²SCAN+rVV10", "starting_structure": "a calculated one, made by putting other elements into a structure from the Materials Project or the Crystallography Open Database and relaxing it with the learned potential PET-OMat"}, "ground_state": {"method": "r²SCAN+rVV10", "program": "our DFT code", "energy_above_hull_meV_per_atom": 8, "magnetic_order": "none"}, "notes_on_the_results": {"notes": ["Charges from +3 to −1 were calculated, in a supercell of 70 atoms whose images lie 11.4 Å apart. There, at one mean-value k-point, away from Γ, VASP relaxed 16 defect structures with PBEsol, and then, with r²SCAN+rVV10, the best at each charge that the defect held. A relaxation stops, often at its first step in the second functional, once it is predicted to gain under 4 meV more in the first or 8 meV in the second, and that gain is counted. One that runs out of steps may have up to 50 meV left. The size correction (after Kumagai and Oba) uses a static permittivity of 12.9 to 13.0 by axis, from our DFT code's perturbation theory with r²SCAN. That functional gives this crystal a direct gap of only 0.16 eV, so the permittivity is a rough one, from a coarse k-mesh that avoids the points of high symmetry. Of three sites it is on the one that is lowest at a charge of +3, by 0.35 and 0.48 eV in PBEsol. Its other charges were started only there, and on another site its levels may differ. Of the four sites that As has, only three were calculated.", "VASP then ran HSE06 on six of the defect's structures and on the perfect cell, with the atoms held. Those are the states that were stable in r²SCAN or might become so, and the hybrid hasn't tested any other charge. The valence-band top is the perfect cell's highest level, moved by HSE06's own step from its k-point to the true top, and the gap of 0.4 eV is HSE06's by our DFT code. The step from the perfect cell's highest filled level to the valence-band top is 0.24 eV, by two HSE06 runs in our DFT code on r²SCAN+rVV10's structures: the perfect supercell at its one k-point, and the crystal's own cell on a k-mesh. Having only one k-point shifts that level, usually downwards through the exact exchange, and counting the step from it cancels that error.", "As the Fermi level rises through the gap, the defect's charge goes from +3 to +1, then 0. (+3/+1) lies 0.21 eV above the valence-band top and 0.23 eV below the conduction-band bottom. It takes more than one electron at once (negative U), and there the charge +2 lies 0.19 eV higher by a hydrogen-like estimate. (+1/0) is shallow: no deeper state of its electron was found, and a hydrogen-like model with a calculated band mass of 0.054 free-electron masses binds it by under 0.01 eV. No negative state was found to be stable in the gap (though the crossing (+1/−1) lies only 0.36 eV inside the conduction band).", "Counting from the valence-band top, the study from r²SCAN+rVV10's energies, in the same gap, has (+3/+1) at 0.01 eV; (+1/0) shallow, under 0.01 eV from the conduction-band bottom by a hydrogen-like model.", "At a charge of +3, its nearest Cd (at first 2.59 Å away) moves about 0.8 Å outwards, and its 3 nearest In (at first 2.63 Å away) move about 0.6 Å outwards. At a charge of +1, its nearest Cd (at first 2.59 Å away) moves about 0.65 Å inwards, and its 3 nearest In (at first 2.63 Å away) move by up to 0.5 Å outwards and 0.5 Å inwards.", "That near the valence-band top, and at so high a charge, (+3/+1) may not lie in the gap at all, given the error of the correction for the cell's size.", "With so narrow a gap in r²SCAN the bands are far from parabolic, so the band mass is rough, and so is a shallow level's depth.", "The study in r²SCAN has these doubts, which the hybrid hasn't tested. With the Fermi level at the valence-band top, Se on As's site and a distant vacancy of Se together cost 0.6 eV less, so there this vacancy may turn into such a pair.", "The remaining notes are on the crystal's structure and ground state.", "In r²SCAN+rVV10, a gap as narrow as this crystal's is often half the real one, or less."]}, "run_times": {"this_property": ["Our DFT code, r²SCAN single point, 2 runs (10 atoms): 9 s (49 k-points) and 22 s (169 k-points) on 4 vCPUs (AMD EPYC).", "Our DFT code, r²SCAN single point with band energies, 3 runs (10 atoms, 100 k-points): from 14 s (bands at 8 k-points) to 24 s (bands at 55 k-points) on 4 vCPUs (AMD EPYC), summing to 55 s.", "Our DFT code, HSE06 single point (10 atoms, 64 k-points): 96 s on 16 vCPUs (Intel Xeon).", "Our DFT code, HSE06 single point with band energies (10 atoms, 64 k-points, bands at 3 k-points): 1.9 min on 16 vCPUs (Intel Xeon 6975P-C).", "Our DFT code, r²SCAN single point with band energies (10 atoms, 100 k-points, bands at 4 k-points): 31 s on 4 vCPUs (Intel Xeon Platinum 8124M).", "Our DFT code, r²SCAN DFPT permittivity and Born charges with their ground state (10 atoms, 25 k-points): 6.9 min on 4 vCPUs (AMD EPYC).", "Our DFT code, r²SCAN DFPT Γ-point phonons with their ground state (10 atoms, 25 k-points): 43 min on 4 vCPUs (Intel Xeon Platinum 8488C).", "pydefect, finite-size charge corrections, 26 runs: 2 to 4 s each on 4 vCPUs, summing to 62 s.", "Our DFT code, HSE06 single point of the perfect supercell for the step to the valence-band top (70 atoms, 1 k-point): 20 s on 16 vCPUs (Intel Xeon).", "Our DFT code, HSE06 single point with band edges for the step to the valence-band top (10 atoms, 98 k-points): 20 s on 16 vCPUs (Intel Xeon).", "Its runs, timed or not, include those on the perfect crystal, and the semilocal search for the defect's structures."]}}